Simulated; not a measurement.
{"series": "NH₂ on the dangling bonds in a stack of Al₂O₃ on As-terminated In₀.₅Ga₀.₅As(001)", "what_changes": "the site", "about": "These values are gathered from the members' own records, and the series may have further members that aren't given here. A pair of members is compared in the methods that have both. The methods disagree on it if two put it in opposite orders, each by more than any stated margin, and it's otherwise too close to tell if one is within that margin. Signs are counted likewise. A percentage is null where the mean size is within the margin. Agreement between methods doesn't show that they're right.", "quantities": [{"quantity": "the binding energy against the free atoms or radicals, in eV, with the Fermi level at mid-gap in In₀.₅Ga₀.₅As", "methods_and_checks": ["Plane-wave PAW DFT, with waves that fade out about a cutoff of 510 eV and end at 561, the one k-point (¼, ¼, ¼) and 0.01 eV of Gaussian smearing. The meta-GGA r²SCAN and the screened hybrid HSE06 each relaxed all the atoms, at a fixed lattice. The learned potential PET-MAD proposed the forms. Each defect is in its lowest held charge, and a group such as OH is whole unless a note says otherwise. A layer's band edges are calculated apart, in the same functional on a k-mesh, and lined up by the potential at its inner atoms. They are the bulk material's, and lack a thin layer's confinement, though a monolayer's are those of the lone sheet. A crystal's have r²SCAN's shift from spin–orbit coupling, which nothing else has, and a glass's lie in the tails of its bands. Against 10 measured activation energies of H₂'s reaction with dangling bonds and of the H's loss, with zero-point terms, HSE06 was 0.35 eV off on average (16% of their size). That missed our marks, but beat predicting no change between like cases. The others' mean misses were: HISS 0.36 eV (17%), r²SCAN 0.39 eV (18%). At the Si and Ge of a channel, its barriers counted from H₂ in the gas were on average 0.33 eV too low (21%), and its energies to free an H atom 0.48 eV too high (18%). Some of the measured barriers count from H₂ dissolved in the oxide, which could move that first error by 0.1 eV (6%) either way. Those are all in Si, SiGe, SiC or SiO₂, and no other material's, passivant's or step's energy was checked. r²SCAN's anharmonic X–H stretches were on average 2.6% from 12 measured ones, some of them on free surfaces. That failed our check, as it did no better between like cases than predicting no change. Against 10 measured levels of dangling bonds at Si and SiC under SiO₂, HSE06 was 0.58 eV off on average (28% of the gap). That failed our check, as it did no better between like cases than predicting no change. On Si its +1/0 levels were on average 0.31 eV too low (28%), and its 0/−1 levels 0.13 eV too high (12%). On SiC those of a C adatom over a second-layer C, which may not be the measured centre, were 2.01 eV too high (62%). Against 46 measured levels of main-group defects in bulk crystals, placed in the middle of such stacks' channels, HSE06 gave a value for 43, and was 0.13 eV off on average (7% of the gap). That missed our marks, but beat predicting no change between like cases. Against 24 measured levels of transition metals placed likewise, HSE06 was 0.18 eV off on average (13% of the gap). That passed our check. Against 9 measured levels in insulators, which are less surely assigned, HSE06 gave a value for 7, and was 0.54 eV off on average (8% of the insulator's calculated gap), mostly too low. That missed our marks, but beat predicting no change between like cases. Against 36 measured valence offsets at insulators, HSE06 was 0.73 eV off on average (36% of their size), mostly too low. That missed our marks, but beat predicting no change between like cases. HSE06's isotropic hyperfine couplings were a median of 22% from 9 measured ones. That missed our marks, but beat predicting no change between like cases. For Al₂O₃ on As-terminated In₀.₅Ga₀.₅As(001), the HSE06 barrier for holes from In₀.₅Ga₀.₅As into amorphous Al₂O₃, as a mean over its interfaces, is 1.17 eV (44%) over one laboratory's measurement. For Al₂O₃ on As-terminated In₀.₅Ga₀.₅As(001), the HSE06 barrier for electrons from the valence edge of In₀.₅Ga₀.₅As into amorphous Al₂O₃, as a mean over its interfaces, is 1.76 eV (52%) under the median of 2 laboratories' measurements. On Al₂O₃ on As-terminated In₀.₅Ga₀.₅As(001): Its faces' As was allowed to bond to the film's metal but not to O, which sets a large dipole. Seven As atoms there are threefold. In HSE06 the film's bands, and probably its defects' levels with them, lie 1.7 eV lower against the channel than on a cation-terminated (001) face, and the barrier for electrons is 1.1 eV in place of 2.8. Measured barriers are nearer the latter."], "members": [{"member": "a dangling bond on As, backed by one Al, one Ga and one In, at H106, 1.1 Å into the In₀.₅Ga₀.₅As from interface 1, the upper As-terminated (001) face of In₀.₅Ga₀.₅As under Al₂O₃", "note": "At mid-gap HSE06 has the charge +1 when bare, and 0 with the passivant. The stack was built round an H atom at this site, so a larger passivant may have less room than one that was there as the insulator grew. In HSE06 the passivant isn't only a cap, as it also bonds to other atoms: in charge 0, Al225. Such a charge's energies aren't those of one bond.", "HSE06": 2.52, "HISS": 2.58, "r²SCAN": 2.71}, {"member": "a dangling bond on As, backed by one Al, one Ga and one In, at H107, 0.8 Å into the In₀.₅Ga₀.₅As from interface 2, the lower As-terminated (001) face of In₀.₅Ga₀.₅As under Al₂O₃", "note": "At mid-gap HSE06 has the charge +1 when bare, and 0 with the passivant. The stack was built round an H atom at this site, so a larger passivant may have less room than one that was there as the insulator grew. In HSE06 the passivant isn't only a cap, as it also bonds to other atoms: in charge 0, Al188. Such a charge's energies aren't those of one bond. Bare: In HSE06's charge +1 every held start rebonded, so that the defect left the site at which it was made, or spread into the glass. A level to a charge that stayed includes that rearrangement, which needn't be undone when the carrier returns. ", "HSE06": 2.55, "HISS": 2.73, "r²SCAN": 2.78}, {"member": "a dangling bond on As, backed by one As, one Ga and one In, at H105, 0.9 Å into the In₀.₅Ga₀.₅As from interface 1, the upper As-terminated (001) face of In₀.₅Ga₀.₅As under Al₂O₃", "note": "At mid-gap HSE06 has the charge −1 when bare, and 0 with the passivant. The stack was built round an H atom at this site, so a larger passivant may have less room than one that was there as the insulator grew. In HSE06 the passivant isn't only a cap, as it also bonds to other atoms: in charge 0, Al200. Such a charge's energies aren't those of one bond. Bare: In r²SCAN the search found a lower electronic state for charge +1, whose energy is given without a relaxation of its own. ", "HSE06": 2.72, "HISS": 2.76, "r²SCAN": 2.73}, {"member": "a dangling bond on As, backed by one As, one Ga and one In, at H108, 1.3 Å into the In₀.₅Ga₀.₅As from interface 2, the lower As-terminated (001) face of In₀.₅Ga₀.₅As under Al₂O₃", "note": "At mid-gap HSE06 has the charge −1 when bare, and 0 with the passivant. The stack was built round an H atom at this site, so a larger passivant may have less room than one that was there as the insulator grew. In HSE06 the passivant isn't only a cap, as it also bonds to other atoms: in charge 0, −1 and −2, Al182. Such a charge's energies aren't those of one bond. Bare: In HSE06's charge +1 every held start rebonded, so that the defect left the site at which it was made, or spread into the glass. A level to a charge that stayed includes that rearrangement, which needn't be undone when the carrier returns. With the passivant: In HSE06's charge −1 and −2 every held start rebonded, so that the defect left the site at which it was made, or spread into the glass. A level to a charge that stayed includes that rearrangement, which needn't be undone when the carrier returns.", "HSE06": 2.48, "HISS": 2.44, "r²SCAN": 2.53}], "agreement": {"margin": 0.05, "all methods": {"on_each_member's_sign": {"agree": 4, "disagree": 0}, "on_each_pair's_order": {"agree": 2, "disagree": 0, "too_close_to_tell": 4}}, "HISS against HSE06": {"on_each_member's_sign": {"agree": 4, "disagree": 0}, "on_each_pair's_order": {"agree": 3, "disagree": 0, "too_close_to_tell": 3}, "mean_difference": 0.06, "mean_absolute_difference_as_percent_of_the_mean_size": 3.1, "mean_absolute_difference_in_changes_between_members_as_percent_of_their_mean_size": 90.7}, "r²SCAN against HSE06": {"on_each_member's_sign": {"agree": 4, "disagree": 0}, "on_each_pair's_order": {"agree": 2, "disagree": 0, "too_close_to_tell": 4}, "mean_difference": 0.12, "mean_absolute_difference_as_percent_of_the_mean_size": 4.7, "mean_absolute_difference_in_changes_between_members_as_percent_of_their_mean_size": 106.7}}}, {"quantity": "the energy that passivation takes up, in eV, with atoms exchanged with their elements and the Fermi level at mid-gap in In₀.₅Ga₀.₅As", "methods_and_checks": ["Plane-wave PAW DFT, with waves that fade out about a cutoff of 510 eV and end at 561, the one k-point (¼, ¼, ¼) and 0.01 eV of Gaussian smearing. The meta-GGA r²SCAN and the screened hybrid HSE06 each relaxed all the atoms, at a fixed lattice. The learned potential PET-MAD proposed the forms. Each defect is in its lowest held charge, and a group such as OH is whole unless a note says otherwise. A layer's band edges are calculated apart, in the same functional on a k-mesh, and lined up by the potential at its inner atoms. They are the bulk material's, and lack a thin layer's confinement, though a monolayer's are those of the lone sheet. A crystal's have r²SCAN's shift from spin–orbit coupling, which nothing else has, and a glass's lie in the tails of its bands. Against 10 measured activation energies of H₂'s reaction with dangling bonds and of the H's loss, with zero-point terms, HSE06 was 0.35 eV off on average (16% of their size). That missed our marks, but beat predicting no change between like cases. The others' mean misses were: HISS 0.36 eV (17%), r²SCAN 0.39 eV (18%). At the Si and Ge of a channel, its barriers counted from H₂ in the gas were on average 0.33 eV too low (21%), and its energies to free an H atom 0.48 eV too high (18%). Some of the measured barriers count from H₂ dissolved in the oxide, which could move that first error by 0.1 eV (6%) either way. Those are all in Si, SiGe, SiC or SiO₂, and no other material's, passivant's or step's energy was checked. r²SCAN's anharmonic X–H stretches were on average 2.6% from 12 measured ones, some of them on free surfaces. That failed our check, as it did no better between like cases than predicting no change. Against 10 measured levels of dangling bonds at Si and SiC under SiO₂, HSE06 was 0.58 eV off on average (28% of the gap). That failed our check, as it did no better between like cases than predicting no change. On Si its +1/0 levels were on average 0.31 eV too low (28%), and its 0/−1 levels 0.13 eV too high (12%). On SiC those of a C adatom over a second-layer C, which may not be the measured centre, were 2.01 eV too high (62%). Against 46 measured levels of main-group defects in bulk crystals, placed in the middle of such stacks' channels, HSE06 gave a value for 43, and was 0.13 eV off on average (7% of the gap). That missed our marks, but beat predicting no change between like cases. Against 24 measured levels of transition metals placed likewise, HSE06 was 0.18 eV off on average (13% of the gap). That passed our check. Against 9 measured levels in insulators, which are less surely assigned, HSE06 gave a value for 7, and was 0.54 eV off on average (8% of the insulator's calculated gap), mostly too low. That missed our marks, but beat predicting no change between like cases. Against 36 measured valence offsets at insulators, HSE06 was 0.73 eV off on average (36% of their size), mostly too low. That missed our marks, but beat predicting no change between like cases. HSE06's isotropic hyperfine couplings were a median of 22% from 9 measured ones. That missed our marks, but beat predicting no change between like cases. For Al₂O₃ on As-terminated In₀.₅Ga₀.₅As(001), the HSE06 barrier for holes from In₀.₅Ga₀.₅As into amorphous Al₂O₃, as a mean over its interfaces, is 1.17 eV (44%) over one laboratory's measurement. For Al₂O₃ on As-terminated In₀.₅Ga₀.₅As(001), the HSE06 barrier for electrons from the valence edge of In₀.₅Ga₀.₅As into amorphous Al₂O₃, as a mean over its interfaces, is 1.76 eV (52%) under the median of 2 laboratories' measurements. On Al₂O₃ on As-terminated In₀.₅Ga₀.₅As(001): Its faces' As was allowed to bond to the film's metal but not to O, which sets a large dipole. Seven As atoms there are threefold. In HSE06 the film's bands, and probably its defects' levels with them, lie 1.7 eV lower against the channel than on a cation-terminated (001) face, and the barrier for electrons is 1.1 eV in place of 2.8. Measured barriers are nearer the latter."], "members": [{"member": "a dangling bond on As, backed by one Al, one Ga and one In, at H106, 1.1 Å into the In₀.₅Ga₀.₅As from interface 1, the upper As-terminated (001) face of In₀.₅Ga₀.₅As under Al₂O₃", "note": "At mid-gap HSE06 has the charge +1 when bare, and 0 with the passivant. The stack was built round an H atom at this site, so a larger passivant may have less room than one that was there as the insulator grew. In HSE06 the passivant isn't only a cap, as it also bonds to other atoms: in charge 0, Al225. Such a charge's energies aren't those of one bond.", "HSE06": -1.04, "HISS": -1.23, "r²SCAN": -1.22}, {"member": "a dangling bond on As, backed by one Al, one Ga and one In, at H107, 0.8 Å into the In₀.₅Ga₀.₅As from interface 2, the lower As-terminated (001) face of In₀.₅Ga₀.₅As under Al₂O₃", "note": "At mid-gap HSE06 has the charge +1 when bare, and 0 with the passivant. The stack was built round an H atom at this site, so a larger passivant may have less room than one that was there as the insulator grew. In HSE06 the passivant isn't only a cap, as it also bonds to other atoms: in charge 0, Al188. Such a charge's energies aren't those of one bond. Bare: In HSE06's charge +1 every held start rebonded, so that the defect left the site at which it was made, or spread into the glass. A level to a charge that stayed includes that rearrangement, which needn't be undone when the carrier returns. ", "HSE06": -1.07, "HISS": -1.38, "r²SCAN": -1.3}, {"member": "a dangling bond on As, backed by one As, one Ga and one In, at H105, 0.9 Å into the In₀.₅Ga₀.₅As from interface 1, the upper As-terminated (001) face of In₀.₅Ga₀.₅As under Al₂O₃", "note": "At mid-gap HSE06 has the charge −1 when bare, and 0 with the passivant. The stack was built round an H atom at this site, so a larger passivant may have less room than one that was there as the insulator grew. In HSE06 the passivant isn't only a cap, as it also bonds to other atoms: in charge 0, Al200. Such a charge's energies aren't those of one bond. Bare: In r²SCAN the search found a lower electronic state for charge +1, whose energy is given without a relaxation of its own. ", "HSE06": -1.24, "HISS": -1.4, "r²SCAN": -1.25}, {"member": "a dangling bond on As, backed by one As, one Ga and one In, at H108, 1.3 Å into the In₀.₅Ga₀.₅As from interface 2, the lower As-terminated (001) face of In₀.₅Ga₀.₅As under Al₂O₃", "note": "At mid-gap HSE06 has the charge −1 when bare, and 0 with the passivant. The stack was built round an H atom at this site, so a larger passivant may have less room than one that was there as the insulator grew. In HSE06 the passivant isn't only a cap, as it also bonds to other atoms: in charge 0, −1 and −2, Al182. Such a charge's energies aren't those of one bond. Bare: In HSE06's charge +1 every held start rebonded, so that the defect left the site at which it was made, or spread into the glass. A level to a charge that stayed includes that rearrangement, which needn't be undone when the carrier returns. With the passivant: In HSE06's charge −1 and −2 every held start rebonded, so that the defect left the site at which it was made, or spread into the glass. A level to a charge that stayed includes that rearrangement, which needn't be undone when the carrier returns.", "HSE06": -1.0, "HISS": -1.09, "r²SCAN": -1.05}], "agreement": {"margin": 0.05, "all methods": {"on_each_member's_sign": {"agree": 4, "disagree": 0}, "on_each_pair's_order": {"agree": 2, "disagree": 0, "too_close_to_tell": 4}}, "HISS against HSE06": {"on_each_member's_sign": {"agree": 4, "disagree": 0}, "on_each_pair's_order": {"agree": 3, "disagree": 0, "too_close_to_tell": 3}, "mean_difference": -0.187, "mean_absolute_difference_as_percent_of_the_mean_size": 17.2, "mean_absolute_difference_in_changes_between_members_as_percent_of_their_mean_size": 92.0}, "r²SCAN against HSE06": {"on_each_member's_sign": {"agree": 4, "disagree": 0}, "on_each_pair's_order": {"agree": 2, "disagree": 0, "too_close_to_tell": 4}, "mean_difference": -0.117, "mean_absolute_difference_as_percent_of_the_mean_size": 10.8, "mean_absolute_difference_in_changes_between_members_as_percent_of_their_mean_size": 105.3}}}]}